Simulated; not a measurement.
{"formula": "Ca3MgSn2", "space_group": "Ibam", "property": "lattice thermal conductivity", "of": {"temperature_K": 600}, "method": {"name": "the phonons' Boltzmann equation with three-phonon, four-phonon and isotope scattering, and wave-like tunnelling between branches, on forces from r²SCAN", "program": "The DFT code, phono3py 4.13 and FourPhonon 1.3, with our own scripts for the force constants", "known_error": "In our test of r²SCAN near 300 K on 7 crystals with such strongly damped phonons, it was typically a factor of 1.4 from the measured value, and mostly too low."}, "notes": ["Ca and Mg are ordered here on sites with like surroundings, over which a real sample may mix them at random. The conductivity is the ordered model's. Scattering by disorder is left out, so the disordered alloy's may be several times lower, above all where it mixes unlike masses.", "The conductivity is a mean over directions, for the perfect lattice as it is at 0 K, whether or not that survives to this temperature.", "The force constants were fitted to the forces in 118 randomly displaced supercells, with Born charges found by perturbation theory with r²SCAN.", "The strongest bonds set the cubic forces' share, which says little of a loosely held atom.", "The carriers' medians are weighted by the heat that each mode carries, and that of the free path needn't be the product of the other two. These medians follow whichever modes still carry the heat, so more scattering can raise them.", "Branches are counted from the lowest at each wavevector.", "The phonons' mesh has 810 wavevectors, and a listed mode's share of the heat is that of all its equivalent wavevectors together. The modes nearest Γ also stand for the longer waves that the mesh misses, so their shares, and those of the lowest frequencies, depend on the mesh. The four-phonon rates are sampled at random, so the lifetime and share of a mode that is scattered mostly that way can be far off.", "Tunnelling between branches is in the conductivity, and is left out of the shares of the heat and of the medians.", "An element's sites are numbered in the order in which the structure lists them.", "Wavevectors q are in the reciprocal axes of the conventional cell.", "The values leave out spin–orbit coupling."], "caution": "Some of these results are doubtful; see the notes after them.", "structure": {"cell": {"a": 6.885, "b": 15.825, "c": 6.721}, "sites": [["Ca", "4a", 0, 0, 0.25], ["Ca", "8j", 0.2206, 0.3229, 0], ["Mg", "4b", 0.5, 0, 0.25], ["Sn", "8j", 0.24, 0.6217, 0]], "relaxed_in": "r²SCAN", "starting_structure": "a calculated one from the Alexandria database"}, "values": {"conductivity_W_per_m_K": 1.1, "conductivity_by_axis_W_per_m_K": {"a": 0.99, "b": 0.97, "c": 1.3}, "isotopically_pure_conductivity_W_per_m_K": 1.1, "conductivity_in_100_nm_grains_W_per_m_K": 0.88, "conductivity_by_axis_within_one_100_nm_grain_W_per_m_K": {"a": 0.83, "b": 0.74, "c": 1.1}, "frequency_below_which_heat_is_carried_in_100_nm_grains_cm-1": {"50%": 49, "90%": 197}, "percent_of_heat_by_the_lowest_three_branches_in_100_nm_grains": 65, "lattice_thermal_diffusivity_mm2_per_s": 0.8, "isochoric_heat_capacity_MJ_per_m3_K": 1.34, "heat_carriers": {"median_free_path_nm": 12, "median_speed_km_per_s": 2.4, "median_lifetime_ps": 4.5, "percent_of_heat_capacity_that_carries_half_the_heat": 0.89}, "frequency_below_which_heat_is_carried_cm-1": {"50%": 42, "90%": 185}, "percent_of_heat_by_frequency_cm-1": {"0 to 25": 28, "25 to 50": 33, "50 to 75": 16, "75 to 100": 5, "100 to 125": 3, "125 to 150": 1, "150 to 175": 4, "175 to 200": 4, "200 to 225": 5, "over 225": 3}, "percent_of_heat_by_branch": {"1": 15, "2": 30, "3": 27, "4": 2, "5": 2, "6": 2, "7 to 36": 23}, "modes_that_carry_the_most_heat": [{"branch": 3, "at": "q = (0, 1/5, 0)", "equivalent_wavevectors": 2, "frequency_cm-1": 18, "speed_km_per_s": 4.2, "lifetime_ps": 61, "percent_of_heat": 4.8}, {"branch": 2, "at": "q = (0, 0, 1/9)", "equivalent_wavevectors": 2, "frequency_cm-1": 16, "speed_km_per_s": 2.8, "lifetime_ps": 68, "percent_of_heat": 3.4}, {"branch": 2, "at": "q = (1/9, 0, 0)", "equivalent_wavevectors": 2, "frequency_cm-1": 15, "speed_km_per_s": 2.8, "lifetime_ps": 65, "percent_of_heat": 3.2}, {"branch": 2, "at": "q = (0, 1/5, 1/9)", "equivalent_wavevectors": 4, "frequency_cm-1": 20, "speed_km_per_s": 2.8, "lifetime_ps": 30, "percent_of_heat": 2.3}, {"branch": 2, "at": "q = (1/9, 1/5, 0)", "equivalent_wavevectors": 4, "frequency_cm-1": 19, "speed_km_per_s": 2.7, "lifetime_ps": 26, "percent_of_heat": 1.9}, {"branch": 3, "at": "q = (1/9, 1/5, 1/9)", "equivalent_wavevectors": 8, "frequency_cm-1": 38, "speed_km_per_s": 4.1, "lifetime_ps": 6.2, "percent_of_heat": 1.9}, {"branch": 3, "at": "q = (1/9, 0, 1/9)", "equivalent_wavevectors": 4, "frequency_cm-1": 32, "speed_km_per_s": 3.9, "lifetime_ps": 10, "percent_of_heat": 1.7}, {"branch": 3, "at": "q = (1/9, 1/5, 0)", "equivalent_wavevectors": 4, "frequency_cm-1": 29, "speed_km_per_s": 4.1, "lifetime_ps": 10, "percent_of_heat": 1.7}], "heat_capacity_weighted_anharmonic_linewidth_percent_of_frequency": 4.8, "cubic_forces_at_classical_thermal_displacements_percent_of_harmonic": 27, "four_phonon_percent_of_heat_carrying_phonons_scattering": 15, "tunnelling_percent_of_conductivity": 16}, "ground_state": {"method": "r²SCAN", "program": "dft", "energy_above_hull_meV_per_atom": 74, "magnetic_order": "none"}, "notes_on_the_results": {"notes": ["The conductivity would be 17% higher without four-phonon scattering, and 1% lower in the relaxation-time approximation.", "Our own correction for the longest sound waves, which phono3py's mesh samples poorly, gives 10% of the conductivity.", "The grains' walls are taken to scatter every phonon. The conductivity in grains includes 0.18 W/(m K) of tunnelling, which was calculated again with the walls' scattering added to the modes' widths. The values by axis within one grain include tunnelling.", "Tunnelling isn't calculated again for the mean values without four-phonon scattering and with one isotope of each element, but is held at 0.18 W/(m K).", "By the fitted force constants, the lowest optical mode at Γ is 68 cm⁻¹, with 69% of its kinetic energy on Sn and 30% on Ca (27% on Ca2); and the lowest mode of the waves that double the cell, at q = (1/2, 1/2, 0), is 39 cm⁻¹, with 52% of its kinetic energy on Sn and 48% on Ca (33% on Ca2 and 15% on Ca1). Under 40 cm⁻¹ the fit can be off by tens of cm⁻¹, and can hide a weak instability. A mode can be low because its atoms are heavy, so these shares needn't show which atom is held most loosely.", "At 600 K its phonons are strongly damped. Heat then also shifts their frequencies, which is left out, and can change the value by a third or more.", "A separate calculation of its harmonic spectrum, by frozen waves, found no imaginary mode at its own wavevectors.", "The remaining notes are on the crystal's structure and ground state.", "In r²SCAN, a gap as narrow as this crystal's is often half the real one, or less."]}, "run_times": {"this_property": ["Drawing of randomly displaced supercells: 2 s on 4 vCPUs (AMD EPYC).", "r²SCAN single point, 112 runs: from 6 s (48 atoms, 4 k-points) to 79 s (60 atoms, 12 k-points) on 16 vCPUs, summing to 39 min.", "r²SCAN single point, 10 runs (36 atoms, 6 k-points): 24 to 63 s each on 4 vCPUs (Intel Xeon), summing to 6.8 min.", "r²SCAN DFPT permittivity and Born charges with their ground state (12 atoms, 120 k-points, 960-point k-mesh for the density and further k-points of its own for the field's response): 45 s on 16 vCPUs (AMD EPYC).", "phono3py and FourPhonon, phonon Boltzmann transport with three-phonon scattering and randomly sampled four-phonon processes, after a fit of force constants to given forces (12 atoms, 810 three-phonon q-points): 5.3 min on 16 vCPUs (Intel Xeon).", "Together these used 13 vCPU-hours."]}}